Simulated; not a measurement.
{"formula": "CsAg3HfS4", "space_group": "P-43m", "property": "relaxed structure and formation energy", "method": {"name": "r²SCAN+rVV10", "program": "dft"}, "notes": ["A learned potential took the relaxation's first steps, and DFT finished it. No distortion of lower symmetry was looked for, except any that an order of spins or orbitals brings, so the crystal may be unstable against one.", "The values with spin–orbit coupling rest on a further run, with no atom moved. All the others leave it out.", "The hull is built from a list of measured and predicted phases of these elements, in the same method. Most of those were relaxed by a learned potential and then loosely by DFT, which in a few left the potential's cell as it was.", "In our tests the cohesive energies of 22 transition metals missed by 0.4 eV per atom on average, and a compound carries its elements' errors in proportion.", "The formation energy is relative to bcc Cs, fcc Ag, hcp Hf and orthorhombic S₈.", "Our list of phases has no other structure of this formula, so none was compared.", "r²SCAN+rVV10 puts Cu's and Ag's filled d levels too high, so such a compound's gap is typically 0.6 to 1.1 eV too narrow, and can close."], "values": {"formation_energy_eV_per_atom": -0.861, "energy_above_hull_meV_per_atom": 110, "cohesive_energy_eV_per_atom": 4.11, "band_gap_eV": 1.59, "gap_is_direct": false, "least_direct_gap_eV": 2.34, "density_g_per_cm3": 4.86, "volume_Å3_per_atom": 28.99, "magnetic_order": "none", "formation_energy_with_spin_orbit_eV_per_atom": -0.858, "band_gap_with_spin_orbit_eV": 1.53, "least_direct_gap_with_spin_orbit_eV": 2.26, "dimensions_of_bonding": 3, "is_polar": false, "nearest_neighbours_Å": {"Hf–S": 2.37, "Ag–S": 2.66, "Cs–S": 3.16}, "neighbours": {"Cs": "4 S at 3.16 Å [CsS₄ tetrahedron]", "Ag": "4 S at 2.66 Å and 2 Hf at 3.19 Å [AgS₄ tetrahedron, angles 93 to 118°]", "Hf": "4 S at 2.37 Å and 6 Ag at 3.19 Å [HfS₄ tetrahedron]", "S": "1 Hf at 2.37 Å, 3 Ag at 2.66 Å and 1 Cs at 3.16 Å"}, "lowest_mixture_of_other_formulas": [{"formula": "CsAgHfS3", "space_group": "P2_1/m", "share_of_atoms": 0.667, "formation_energy_eV_per_atom": -1.403, "structure_is_from": "OQMD"}, {"formula": "Ag2S", "space_group": "P2_1/c", "share_of_atoms": 0.333, "formation_energy_eV_per_atom": -0.107, "structure_is_from": "the Materials Project"}], "energy_above_that_mixture_meV_per_atom": 110}, "structure": {"cell": {"a": 6.39}, "sites": [["Cs", "1a", 0, 0, 0], ["Ag", "3c", 0, 0.5, 0.5], ["Hf", "1b", 0.5, 0.5, 0.5], ["S", "4e", 0.2858, 0.2858, 0.2858]], "relaxed_in": "r²SCAN+rVV10", "before_relaxation": {"source": "a calculated one from the Open Quantum Materials Database", "space_group": "P-43m", "cell": {"a": 6.459}, "sites": [["Cs", "1a", 0, 0, 0], ["Ag", "3c", 0, 0.5, 0.5], ["Hf", "1b", 0.5, 0.5, 0.5], ["S", "4e", 0.2864, 0.2864, 0.2864]]}}, "notes_on_the_results": {"notes": ["Through its 4 S, Ag shares edges with 2 Hf, and corners with 8 Ag (Ag–S–Ag 116°). Through its 4 S, Hf shares edges with 6 Ag. That count leaves out Cs.", "No moments survive from a start with parallel spins.", "The band gap is indirect, from R to Γ. The least direct gap lies at Γ."], "on_the_method": {"known_error": "On compounds with a large volume per atom in our tests, it missed measured formation enthalpies by 0.06 eV per atom and volumes by 1.7% on average. Its competing phases and elements may have used any of our builds. Put on one zero, their energies agreed within 0.13 meV per atom in nine of ten, but about one magnetic run in fifty ended in another state."}}, "run_times": {"relaxation_and_ground_state": ["The learned potential PET-MAD, first guess at the structure, which DFT may not use (9 atoms): 10 s on 4 vCPUs (AMD EPYC).", "r²SCAN+rVV10 single point, 3 runs (9 atoms): from 8 s (128 k-points) to 14 s (32 k-points, spin-polarised) on 4 vCPUs, summing to 33 s.", "r²SCAN+rVV10 relaxation (9 atoms, 32 k-points, 5 steps): 15 s on 4 vCPUs (Intel Xeon).", "r²SCAN+rVV10 single point with band energies, 2 runs (9 atoms, 32 k-points): 6 s (bands at 4 k-points) and 10 s (bands at 19 k-points) on 4 vCPUs (AMD EPYC).", "r²SCAN+rVV10+SOC single point with band energies (9 atoms, 3×3×3 k-mesh, bands at 8 k-points): 10 s on 16 vCPUs (Intel Xeon).", "Together these used 7.6 vCPU-minutes."]}}